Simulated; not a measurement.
{"formula": "CuGa2O(SeO3)3", "space_group": "Pmna", "property": "electronic permittivity and Born charges", "method": {"name": "HSE06 perturbation theory, with the ions held, on the structure from r²SCAN, in its magnetic order", "program": "dft", "known_error": "In our tests of HSE06 on 15 magnetic insulators, beside four in which it gave no value or didn't finish, the electronic permittivity was typically 6% from the measured one, and no crystal's mean error was much over 10%, except in two compounds of Eu, whose values were 20 and 51% too high."}, "notes": ["The indices and the reflectance, at normal incidence, hold well below the gap and above the vibrations, and the polarisability is by Clausius and Mossotti's relation. A single permittivity is a mean over directions, and the single index and the reflectance follow from the mean electronic permittivity. The principal indices are listed lowest first, and the birefringence is their spread.", "Tensors have x along a and y in the plane of a and b, and a Born tensor is that of the atom at its site's listed position, with a row for each direction of the field. An element's sites are numbered in the structure's order.", "The structure's stability wasn't tested in HSE06.", "The remaining notes are on the crystal's structure and ground state.", "r²SCAN binds monovalent Cu in oxides too weakly against divalent Cu and the metal, by about 0.1 eV for each Cu atom in our test against measurement. So it makes Cu₂O unstable against CuO and Cu, though the real one is stable.", "r²SCAN can choose the wrong magnetic order, or give one to a crystal that really has none."], "caution": "Some of these results are doubtful; see the notes after them.", "values": {"electronic_permittivity": 3.41, "refractive_index": 1.85, "principal_refractive_indices": [1.787, 1.841, 1.907], "birefringence": 0.12, "reflectance_below_the_gap": 0.088, "electronic_polarisability_Å3_per_formula_unit": 22.5, "electronic_permittivity_tensor": [[3.64, 0, 0], [0, 3.39, 0], [0, 0, 3.19]], "born_charges_e": [{"site": "Cu", "mean": 2.28, "tensor": [[2.37, 0, -0.56], [0, 2.28, 0], [0.3, 0, 2.2]]}, {"site": "Ga1", "mean": 3.27, "tensor": [[3.36, 0, 0.88], [0, 3.76, 0], [-0.11, 0, 2.7]]}, {"site": "Ga2", "mean": 3.58, "tensor": [[4.01, 0, 0], [0, 3.09, -0.18], [0, 0.59, 3.63]]}, {"site": "Se1", "mean": 2.89, "tensor": [[3.14, 0, 0], [0, 3.5, 0.83], [0, 0.34, 2.03]]}, {"site": "Se2", "mean": 3.13, "tensor": [[3.68, 0, 0], [0, 2.9, 0.42], [0, 0.7, 2.81]]}, {"site": "Se3", "mean": 2.6, "tensor": [[3.33, 0, 0], [0, 2.27, -0.64], [0, -0.56, 2.2]]}, {"site": "O1", "mean": -1.8, "tensor": [[-1.72, 0, 0], [0, -2.14, -1.32], [0, -0.66, -1.53]]}, {"site": "O2", "mean": -1.64, "tensor": [[-1.15, 0, 0], [0, -1.54, 0.58], [0, -0.16, -2.22]]}, {"site": "O3", "mean": -2.02, "tensor": [[-2.54, 0, 0], [0, -1.97, 0.37], [0, 0.2, -1.55]]}, {"site": "O4", "mean": -2.03, "tensor": [[-1.05, 0, 0], [0, -3.14, 0.06], [0, -1.04, -1.91]]}, {"site": "O5", "mean": -1.74, "tensor": [[-2.7, 0.92, 0.17], [0.54, -1.5, -0.29], [-0.29, 0.09, -1.02]]}, {"site": "O6", "mean": -1.71, "tensor": [[-1.91, -1.02, 0.54], [-0.78, -1.94, 0.55], [-0.06, 0.26, -1.27]]}, {"site": "O7", "mean": -1.69, "tensor": [[-2.1, 0.13, 1.27], [0.47, -1.06, -0.35], [0.69, -0.05, -1.9]]}]}, "structure": {"cell": {"a": 6.625, "b": 9.745, "c": 13.099}, "sites": [["Cu", "4g", 0.25, 0.1643, 0.25], ["Ga", "4g", 0.25, 0.7204, 0.25], ["Ga", "4h", 0, 0.492, 0.6236], ["Se", "4h", 0, 0.0517, 0.8798], ["Se", "4h", 0, 0.1952, 0.4682], ["Se", "4h", 0, 0.4254, 0.1337], ["O", "4h", 0, 0.0504, 0.2283], ["O", "4h", 0, 0.3716, 0.2597], ["O", "4h", 0, 0.3318, 0.7025], ["O", "4h", 0, 0.3758, 0.4841], ["O", "8i", 0.1976, 0.4618, 0.8676], ["O", "8i", 0.2009, 0.1551, 0.8583], ["O", "8i", 0.2068, 0.1769, 0.3935]], "relaxed_in": "r²SCAN", "starting_structure": "a measured one from the Crystallography Open Database"}, "ground_state": {"method": "r²SCAN", "program": "dft", "energy_above_hull_meV_per_atom": 11, "magnetic_order": "antiferromagnetic", "kind_of_order_is_decided_in_this_method": false}, "notes_on_the_results": {"notes": ["Where the gap without exact exchange is narrow or closed, as it is here, HSE06's electronic permittivity can be far off.", "The remaining notes are on the crystal's structure and ground state.", "The crystal's relaxation moved far from the starting structure.", "The magnetic order is undecided, since the lowest states are too close to rank with confidence.", "Without a U, the gap in r²SCAN of a compound with moments on an open d shell can be several times too narrow."]}, "run_times": {"this_property": ["HSE06 single point (64 atoms, 12 k-points, spin-polarised): 6.5 min on 16 vCPUs (Intel Xeon).", "HSE06 DFPT permittivity and Born charges with their ground state (64 atoms, 12 k-points, further k-points of its own for the field's response, spin-polarised): 59 min on 32 vCPUs (Intel Xeon).", "Together these used 33 vCPU-hours."]}}